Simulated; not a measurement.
{"formula": "ScZrFeSi2", "space_group": "C2/m", "property": "magnetic ground state among collinear orders", "method": {"name": "r²SCAN", "program": "dft", "known_error": "On metals of V to Ni other than oxides and halides in our tests, it told rightly whether a magnet has a net moment or is an antiferromagnet in 82 of 96, made strong magnets' net moments 14% too large on average, and gave moments to 13 of 22 that have no magnetic order. Its competing phases and elements may have used any of our builds. Put on one zero, their energies agreed within 0.13 meV per atom in nine of ten, but about one magnetic run in fifty ended in another state."}, "notes": ["The moments are spins alone, and a site's is that within a sphere whose radius is about 0.4 of its atom's shortest bond.", "r²SCAN puts the magnetic metals Cr, Fe and Co too low in energy beside many of their compounds, so one that has been made can seem unstable, most of all where that element is among its competing phases.", "Plain r²SCAN's moments in the antiferromagnetic metals that we tested were about right where the measured ones are large, but 1 to 2 μB too high where those are about 2 μB or less. Plain r²SCAN also gives moments, small or large, to many metals that have no magnetic order."], "caution": "Some of these results are doubtful; see the notes after them.", "structure": {"cell": {"a": 9.917, "b": 3.957, "c": 9.539, "beta": 118.49}, "sites": [["Sc", "4i", 0.1878, 0, 0.1021], ["Zr", "4i", -0.0028, 0, 0.675], ["Fe", "4i", 0.2775, 0, 0.6295], ["Si", "4i", 0.3551, 0, 0.4303], ["Si", "4i", 0.488, 0, 0.1213]], "relaxed_in": "r²SCAN", "starting_structure": "a calculated one from the Open Quantum Materials Database"}, "values": {"magnetic_order": "antiferromagnetic", "kind_of_order_is_decided_in_this_method": true, "net_moment_μB_per_formula_unit": 0.0, "site_moments_μB": {"Fe": [1.9, -1.9]}, "list_of_orders": [{"order": "spins opposed in half of the Fe–Fe pairs at 3.05 Å, all at 4.84 Å, none at 6.04 Å, none at 6.25 Å and all at 6.27 Å", "energy_meV_per_magnetic_atom": -24}, {"order": "spins opposed in half of the Fe–Fe pairs at 3.05 Å, all at 4.84 Å, none at 6.04 Å, none at 6.25 Å and none at 6.27 Å", "energy_meV_per_magnetic_atom": -23}, {"order": "the ground state's order (spins opposed in half of the Fe–Fe pairs at 3.05 Å, none at 4.84 Å, all at 6.04 Å, all at 6.25 Å and none at 6.27 Å)", "energy_meV_per_magnetic_atom": -19.6}, {"order": "spins opposed in half of the Fe–Fe pairs at 3.05 Å, all at 4.84 Å, all at 6.04 Å, none at 6.25 Å and none at 6.27 Å", "energy_meV_per_magnetic_atom": -18.4}, {"order": "parallel spins", "energy_meV_per_magnetic_atom": 0}, {"order": "spins opposed in all of the Fe–Fe pairs at 3.05 Å, all at 4.84 Å, all at 6.04 Å, all at 6.25 Å and none at 6.27 Å", "energy_meV_per_magnetic_atom": 29}]}, "ground_state": {"method": "r²SCAN", "program": "dft", "energy_above_hull_meV_per_atom": 23}, "notes_on_the_results": {"notes": ["By their coarse meshes of k-points, the list's energies can be several meV off.", "Spins are opposed in half of the Fe–Fe pairs at 3.01 Å and in all at 3.96 Å. The spins form (1 1 −1) layers 1.1 to 2.5 Å apart, two up and two down.", "This is the lowest state found from 19 collinear starts. The list's distances and energies, per Fe, are from rougher runs with fewer k-points, on the structure relaxed from parallel spins. With the two compared states relaxed and with the full k-points, this state lies 32 meV per Fe below parallel spins. The order that is lowest in the list has no final run to set against this one, so the pattern of the opposed spins is in doubt. The list leaves out further states, from +0.3 up.", "In its magnetic order, a distortion shifts atoms by up to 0.04 Å, which is averaged out in the structure that is given."]}}